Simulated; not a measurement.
{"formula": "GdIr2", "space_group": "Fd-3m", "property": "surface energy and work function", "of": {"face": "(1 1 0)", "termination": "half a plane of Ir, with GdIr at 1.34 Å beneath it as cut"}, "method": {"name": "r²SCAN on a slab", "program": "dft", "known_error": "In our r²SCAN tests on four faces of Fe and Ni, work functions were 0.25 to 1.0 eV too low, and Fe's mean surface energy matched measurement; other magnets' are untested."}, "notes": ["The slab was started in the crystal's magnetic order, and no other was tried at the face.", "The surface stress is rough: in our test on one face of a metal, it went from 0.8 to 1.9 N/m with the mesh and the thickness.", "The moments are sizes, for each element's outermost atoms, however deep those lie. Each is within a sphere whose radius is about 0.4 of its atom's shortest bond, so a change in that bond at the face changes the value by that alone.", "The cut leaves half of one plane on each side, and a face that ends in a whole plane can have very different values.", "The cut breaks 34.6 Gd–Ir (3.14 Å), 14.8 Ir–Ir (2.67 Å) and 4.9 Gd–Gd (3.28 Å) bonds per nm², for the two new faces together.", "The slab is bare and stoichiometric. A learned potential (PET-OMat, with Tb for Gd) chose its cut and starting positions, from which r²SCAN relaxed it. A reconstruction may have been missed, and no other thickness was tried.", "The values leave out spin–orbit coupling.", "The remaining notes are on the crystal's structure and ground state.", "r²SCAN can choose the wrong magnetic order in a metal."], "caution": "The crystal's structure or ground state is in some doubt; see the notes after the results.", "structure": {"origin_choice": 2, "cell": {"a": 7.565}, "sites": [["Gd", "8a", 0.125, 0.125, 0.125], ["Ir", "16d", 0.5, 0.5, 0.5]], "relaxed_in": "r²SCAN", "starting_structure": "a measured one from the Crystallography Open Database", "slab": {"atoms": 24, "thickness_A": 10.7, "surface_cell": {"a": 5.35, "b": 7.57, "gamma": 90.0}}}, "values": {"surface_energy_J_per_m2": 2.11, "work_function_eV": 4.14, "tensile_surface_stress_averaged_over_directions_N_per_m": 1.7, "outer_atoms_move_out_from_slab_middle_A": {"Ir": -0.27}, "moment_within_spheres_of_topmost_atoms_μB": {"Gd": 7.07}, "their_moment_within_spheres_in_the_crystal_μB": {"Gd": 7.11}}, "ground_state": {"method": "r²SCAN", "program": "dft", "energy_above_hull_meV_per_atom": 0, "magnetic_order": "ferromagnetic"}, "notes_on_the_results": {"notes": ["Another cut of this face gives 2.25 J/m², as the mean of its two sides.", "The remaining notes are on the crystal's structure and ground state.", "Spin–orbit coupling takes the ground state's density of states at the Fermi level from 0.45 to 0.67 per eV per atom. So large a change may come from a sharp peak, and is then unreliable."]}, "run_times": {"this_property": ["The learned potential PET-OMat, first guess at the structure, which DFT may not use (6 atoms): 7 s on 4 vCPUs (Intel Xeon).", "The learned potential PET-OMat, screening and relaxations of candidate slabs, 4 runs (at most 96 atoms): from 29 s (1 face) to 92 s (7 faces) on 16 vCPUs, summing to 3.4 min.", "r²SCAN relaxation in a fixed cell, 8 runs (spin-polarised, cell with vacuum): from 64 s (18 atoms, 49 k-points, 6 steps) to 7.1 min (36 atoms, 25 k-points, 6 steps) on 16 vCPUs, summing to 22 min.", "r²SCAN single point, 11 runs (spin-polarised): from 46 s (18 atoms, 121 k-points, cell with vacuum) to 5.4 min (36 atoms, 66 k-points, cell with vacuum) on 16 vCPUs, summing to 35 min.", "r²SCAN single point, 3 runs (6 atoms, spin-polarised): from 2.3 min (1,815 k-points) to 4.6 min (2,200 k-points) on 4 vCPUs (Intel Xeon), summing to 9.6 min.", "Together these used 17 vCPU-hours.", "These runs were for 8 cuts of its faces together."]}}